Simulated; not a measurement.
{"formula": "C", "space_group": "R-3m", "property": "optical response and colour of a metal", "method": {"name": "r²SCAN+rVV10", "program": "dft", "known_error": "In our tests on 21 metals, its reflectance near 633 nm missed the measured one by 4 percentage points in the median, but by 19 to 28 in copper, TiN and AuAl₂, and in an earlier test by 38 in VN."}, "notes": ["The spectrum is that of independent particles, without local fields or spin–orbit coupling. The free electrons' damping isn't calculated, but taken as 0.1 eV. The transitions between bands are smeared by 0.1 eV, and their lifetimes, which would smooth peaks and dips, are left out.", "A reflectance is a flat surface's at normal incidence, and the colour is that of its mirror reflection in daylight. They and ε are means over polarisations. The film is free-standing and has that mean ε, and the sunlight is AM1.5G. The sphere is far smaller than the wavelength, and a value for a range is a mean over photon energy. The dip is the lowest clear local minimum from 390 to 750 nm, and its place is only rough.", "Local fields would change ε most for light polarised perpendicular to its layers."], "caution": "Some of these results are doubtful; see the notes after them.", "structure": {"cell": {"a": 2.455, "c": 20.623}, "sites": [["C", "6c", 0, 0, 0.0811], ["C", "6c", 0, 0, 0.2523]], "relaxed_in": "r²SCAN+rVV10", "starting_structure": "a calculated one from the Materials Project"}, "values": {"unscreened_plasma_energy_of_free_electrons_eV": null, "polarisation_of_plasmon_and_onset": "none, as they are those of the mean ε", "lowest_plasmon_eV": null, "interband_onset_eV": null, "reflectance_percent": {"450 nm": 23, "550 nm": 23, "633 nm": 24, "650 nm": 24}, "permittivity_at_633_nm": {"ε1": 4.5, "ε2": 5.6}, "dip_in_reflectance": {"wavelength_nm": 460, "reflectance_percent": 23}, "interband_ε2": {"0.5 eV": 16, "0.75 eV": 12, "1 eV": 8.4, "1.25 eV": 7.5, "1.5 eV": 6.6, "2 eV": 5.5, "3 eV": 5.1, "5 eV": 3.5}, "colour_CIELAB": {"L*": 55, "a*": 1, "b*": 1, "C*": 1}, "sunlight_absorbed_by_an_opaque_piece_percent": 74, "daylight_through_a_10_nm_film_percent": 58, "width_of_hyperbolic_range_eV": 0.0, "absorption_of_a_small_sphere_in_water_um2_per_um3": {"400 to 700 nm": 10, "700 to 1350 nm": 5.6}, "mean_interband_ε2_from_800_to_2500_nm": 9.6}, "ground_state": {"method": "r²SCAN+rVV10", "program": "dft", "energy_above_hull_meV_per_atom": 6, "magnetic_order": "none"}, "notes_on_the_results": {"notes": ["In this method it is a semimetal, whose few free carriers depend on how the Fermi level is smeared. Their plasma energy comes out about 1.1 eV (1.3 across c and 0.2 along c), which is too rough to count as a value, and the plasmon gets none either.", "Up to 8 eV, the mean ε₂ of the transitions between bands has a local peak of 11 at 4.3 eV. It is already over 1 at 0.3 eV, the lowest energy that is looked at, so no onset is given.", "At 633 nm, by axis, ε is 5.4 + 8.3i across c and 2.9 + 0.23i along c. Depending on the polarisation, it reflects 33% across c and 7% along c, a contrast of 26 points.", "The absorption of a small sphere of it in water has no strong, clear peak between 0.5 and 5 eV, but rises to 69 μm² per μm³ by 5 eV. The sphere's plasmon needs ε₁ near −3.5 and a small ε₂.", "From 4.31 eV to 7.07 eV, ε₁ is negative for one polarisation and positive for another. But to count as hyperbolic it has to be larger in size than ε₂ in both, and no such range is 0.05 eV wide. Within that stretch it comes nearest at 5.56 eV, where ε is −2.6 + 2.8i across c and 2.9 + 0.11i along c.", "The remaining notes are on the crystal's structure and ground state.", "The crystal's relaxation moved far from the starting structure.", "Another structure of this formula, a measured one (COD 1200018) in space group R-3m too but with its atoms arranged differently, lies 6 meV per atom below the crystal.", "The ground state's bands, in r²SCAN+rVV10, touch or overlap only slightly, and that functional can close a real gap."]}, "run_times": {"this_property": ["r²SCAN+rVV10 single point with independent-particle optics (4 atoms, 1,024 k-points, 14 empty bands): 2.0 min on 4 vCPUs (AMD EPYC)."]}}